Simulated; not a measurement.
{"series": "A free film of monoclinic (P2₁/c) ZrO2 with (001) faces, 8 layers of cations thick, at its crystal's own lattice, with both faces ended alike", "what_changes": "the ending", "about": "These values are gathered from the members' own records, and the series may have further members that aren't given here. A pair of members is compared in the methods that have both. The methods disagree on it if two put it in opposite orders, each by more than any stated margin, and it's otherwise too close to tell if one is within that margin. Signs are counted likewise. A percentage is null where the mean size is within the margin. Agreement between methods doesn't show that they're right.", "quantities": [{"quantity": "the film's gap, in eV", "methods_and_checks": [{"for": ["bare"], "about": "Single points, in VASP unless another code is named, on r²SCAN+rVV10 structures that the learned potential PET-MAD searched, at 0 K with static nuclei. One-shot HSE06 is HSE06's energy and levels on r²SCAN+rVV10's orbitals, without self-consistency. The crystals' ionisation energies in HSE06, one-shot or self-consistent, against 9 from photoemission on oxides and GaN: 7% off on average (our mark is 10%), and 3 are too large in size; the changes between them are 71% off (mark 50%), and 24 of 27 go the right way. This missed our marks. A search with twice the effort, from another seed, found a lower form, by over 0.02 J/m², in 0 of 40 bare films that keep their phase. The largest gain was 0.00 J/m², or 0% of their mean surface energy. The records give the forms so found, but a film with no such start may have missed as much. One-shot gaps are wider than self-consistent ones by 10% in TiO2, 32% in CeO2, and within 5% of them in our other compounds that had both."}, {"for": ["2 × (H2O taken up) on each face"], "about": "Single points, in VASP unless another code is named, on r²SCAN+rVV10 structures that the learned potential PET-MAD searched, at 0 K with static nuclei. One-shot HSE06 is HSE06's energy and levels on r²SCAN+rVV10's orbitals, without self-consistency. The crystals' ionisation energies in HSE06, one-shot or self-consistent, against 9 from photoemission on oxides and GaN: 7% off on average (our mark is 10%), and 3 are too large in size; the changes between them are 71% off (mark 50%), and 24 of 27 go the right way. This missed our marks. A search with twice the effort, from another seed, found a lower form, by over 0.02 J/m², in 3 of 34 films with an ending or moved ions that keep their phase. The largest gain was 0.09 J/m², or 8% of their mean surface energy. The records give the forms so found, but a film with no such start may have missed as much. With hydrogen on the faces, the levels depend on which of several nearly tied arrangements is lowest. In 33 of our first 94 watered films with several forms, those within 0.1 eV of each other differed by over 0.5 eV in the vacuum's step, and by up to 1.9 eV, or 30% of an ionisation energy. One-shot gaps are wider than self-consistent ones by 10% in TiO2, 32% in CeO2, and within 5% of them in our other compounds that had both."}, {"for": ["2 × (O replaced by 2 F) on each face"], "about": "Single points, in VASP unless another code is named, on r²SCAN+rVV10 structures that the learned potential PET-MAD searched, at 0 K with static nuclei. One-shot HSE06 is HSE06's energy and levels on r²SCAN+rVV10's orbitals, without self-consistency. The crystals' ionisation energies in HSE06, one-shot or self-consistent, against 9 from photoemission on oxides and GaN: 7% off on average (our mark is 10%), and 3 are too large in size; the changes between them are 71% off (mark 50%), and 24 of 27 go the right way. This missed our marks. A search with twice the effort, from another seed, found a lower form, by over 0.02 J/m², in 3 of 34 films with an ending or moved ions that keep their phase. The largest gain was 0.09 J/m², or 8% of their mean surface energy. The records give the forms so found, but a film with no such start may have missed as much. One-shot gaps are wider than self-consistent ones by 10% in TiO2, 32% in CeO2, and within 5% of them in our other compounds that had both."}], "members": [{"member": "bare", "r²SCAN+rVV10": 3.95, "one-shot HSE06": 5.15, "HSE06": 5.03}, {"member": "2 × (H2O taken up) on each face", "r²SCAN+rVV10": 4.19, "one-shot HSE06": 5.37, "HSE06": 5.28}, {"member": "2 × (O replaced by 2 F) on each face", "r²SCAN+rVV10": 4.24, "one-shot HSE06": 5.42, "HSE06": 5.33}], "agreement": {"margin": 0.05, "all methods": {"on_each_member's_sign": {"agree": 3, "disagree": 0}, "on_each_pair's_order": {"agree": 2, "disagree": 0, "too_close_to_tell": 1}}, "one-shot HSE06 against r²SCAN+rVV10": {"on_each_member's_sign": {"agree": 3, "disagree": 0}, "on_each_pair's_order": {"agree": 2, "disagree": 0, "too_close_to_tell": 1}, "mean_difference": 1.19, "mean_absolute_difference_as_percent_of_the_mean_size": 28.8, "mean_absolute_difference_in_changes_between_members_as_percent_of_their_mean_size": 6.9}, "HSE06 against r²SCAN+rVV10": {"on_each_member's_sign": {"agree": 3, "disagree": 0}, "on_each_pair's_order": {"agree": 2, "disagree": 0, "too_close_to_tell": 1}, "mean_difference": 1.09, "mean_absolute_difference_as_percent_of_the_mean_size": 26.3, "mean_absolute_difference_in_changes_between_members_as_percent_of_their_mean_size": 3.4}}}, {"quantity": "the crystal's ionisation energy through the film's faces, as their mean, in eV", "methods_and_checks": [{"for": ["bare"], "about": "Single points, in VASP unless another code is named, on r²SCAN+rVV10 structures that the learned potential PET-MAD searched, at 0 K with static nuclei. One-shot HSE06 is HSE06's energy and levels on r²SCAN+rVV10's orbitals, without self-consistency. The crystals' ionisation energies in HSE06, one-shot or self-consistent, against 9 from photoemission on oxides and GaN: 7% off on average (our mark is 10%), and 3 are too large in size; the changes between them are 71% off (mark 50%), and 24 of 27 go the right way. This missed our marks. A search with twice the effort, from another seed, found a lower form, by over 0.02 J/m², in 0 of 40 bare films that keep their phase. The largest gain was 0.00 J/m², or 0% of their mean surface energy. The records give the forms so found, but a film with no such start may have missed as much. One-shot gaps are wider than self-consistent ones by 10% in TiO2, 32% in CeO2, and within 5% of them in our other compounds that had both."}, {"for": ["2 × (H2O taken up) on each face"], "about": "Single points, in VASP unless another code is named, on r²SCAN+rVV10 structures that the learned potential PET-MAD searched, at 0 K with static nuclei. One-shot HSE06 is HSE06's energy and levels on r²SCAN+rVV10's orbitals, without self-consistency. The crystals' ionisation energies in HSE06, one-shot or self-consistent, against 9 from photoemission on oxides and GaN: 7% off on average (our mark is 10%), and 3 are too large in size; the changes between them are 71% off (mark 50%), and 24 of 27 go the right way. This missed our marks. A search with twice the effort, from another seed, found a lower form, by over 0.02 J/m², in 3 of 34 films with an ending or moved ions that keep their phase. The largest gain was 0.09 J/m², or 8% of their mean surface energy. The records give the forms so found, but a film with no such start may have missed as much. With hydrogen on the faces, the levels depend on which of several nearly tied arrangements is lowest. In 33 of our first 94 watered films with several forms, those within 0.1 eV of each other differed by over 0.5 eV in the vacuum's step, and by up to 1.9 eV, or 30% of an ionisation energy. One-shot gaps are wider than self-consistent ones by 10% in TiO2, 32% in CeO2, and within 5% of them in our other compounds that had both."}, {"for": ["2 × (O replaced by 2 F) on each face"], "about": "Single points, in VASP unless another code is named, on r²SCAN+rVV10 structures that the learned potential PET-MAD searched, at 0 K with static nuclei. One-shot HSE06 is HSE06's energy and levels on r²SCAN+rVV10's orbitals, without self-consistency. The crystals' ionisation energies in HSE06, one-shot or self-consistent, against 9 from photoemission on oxides and GaN: 7% off on average (our mark is 10%), and 3 are too large in size; the changes between them are 71% off (mark 50%), and 24 of 27 go the right way. This missed our marks. A search with twice the effort, from another seed, found a lower form, by over 0.02 J/m², in 3 of 34 films with an ending or moved ions that keep their phase. The largest gain was 0.09 J/m², or 8% of their mean surface energy. The records give the forms so found, but a film with no such start may have missed as much. One-shot gaps are wider than self-consistent ones by 10% in TiO2, 32% in CeO2, and within 5% of them in our other compounds that had both."}], "members": [{"member": "bare", "r²SCAN+rVV10": 7.6, "one-shot HSE06": 8.33, "HSE06": 8.32}, {"member": "2 × (H2O taken up) on each face", "r²SCAN+rVV10": 6.4, "one-shot HSE06": 7.13, "HSE06": 7.1}, {"member": "2 × (O replaced by 2 F) on each face", "r²SCAN+rVV10": 9.34, "one-shot HSE06": 10.07, "HSE06": 10.18}], "agreement": {"margin": 0.05, "all methods": {"on_each_member's_sign": {"agree": 3, "disagree": 0}, "on_each_pair's_order": {"agree": 3, "disagree": 0}}, "one-shot HSE06 against r²SCAN+rVV10": {"on_each_member's_sign": {"agree": 3, "disagree": 0}, "on_each_pair's_order": {"agree": 3, "disagree": 0}, "mean_difference": 0.73, "mean_absolute_difference_as_percent_of_the_mean_size": 9.4, "mean_absolute_difference_in_changes_between_members_as_percent_of_their_mean_size": 0.0}, "HSE06 against r²SCAN+rVV10": {"on_each_member's_sign": {"agree": 3, "disagree": 0}, "on_each_pair's_order": {"agree": 3, "disagree": 0}, "mean_difference": 0.753, "mean_absolute_difference_as_percent_of_the_mean_size": 9.7, "mean_absolute_difference_in_changes_between_members_as_percent_of_their_mean_size": 4.8}}}, {"quantity": "the mean surface stress, in N/m", "methods_and_checks": [{"for": ["bare"], "about": "Single points, in VASP unless another code is named, on r²SCAN+rVV10 structures that the learned potential PET-MAD searched, at 0 K with static nuclei. One-shot HSE06 is HSE06's energy and levels on r²SCAN+rVV10's orbitals, without self-consistency. It hasn't been checked against measurements. A search with twice the effort, from another seed, found a lower form, by over 0.02 J/m², in 0 of 40 bare films that keep their phase. The largest gain was 0.00 J/m², or 0% of their mean surface energy. The records give the forms so found, but a film with no such start may have missed as much."}, {"for": ["2 × (H2O taken up) on each face", "2 × (O replaced by 2 F) on each face"], "about": "Single points, in VASP unless another code is named, on r²SCAN+rVV10 structures that the learned potential PET-MAD searched, at 0 K with static nuclei. One-shot HSE06 is HSE06's energy and levels on r²SCAN+rVV10's orbitals, without self-consistency. It hasn't been checked against measurements. A search with twice the effort, from another seed, found a lower form, by over 0.02 J/m², in 3 of 34 films with an ending or moved ions that keep their phase. The largest gain was 0.09 J/m², or 8% of their mean surface energy. The records give the forms so found, but a film with no such start may have missed as much."}], "members": [{"member": "bare", "r²SCAN+rVV10": 3.7}, {"member": "2 × (H2O taken up) on each face", "r²SCAN+rVV10": 0.64}, {"member": "2 × (O replaced by 2 F) on each face", "r²SCAN+rVV10": -0.45}]}]}